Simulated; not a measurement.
{"formula": "LaAuZnP2", "space_group": "P3m1", "property": "band gap under pressure", "method": {"name": "r²SCAN, from cells of slightly less and more volume with the shape and atoms relaxed, at 0 K", "program": "dft", "known_error": "In our tests of r²SCAN on nine mostly stiff crystals without moments, the gap's dE/d ln V was on average 1.0 eV from the measured one and its dE/dP 7 meV per GPa, though a soft crystal's error per GPa can be many times that."}, "notes": ["The remaining notes are on the crystal's structure and ground state.", "The ground state's two gaps alone don't show whether spin–orbit coupling has inverted the bands."], "caution": "Some of these results are doubtful; see the notes after them.", "values": {"gap_slope_with_pressure_meV_per_GPa": null, "gap_slope_with_log_volume_eV": null, "least_direct_gap_slope_with_log_volume_eV": null, "hydrostatic_bulk_modulus_GPa": 81.2}, "structure": {"cell": {"a": 4.189, "c": 6.857}, "sites": [["La", "1a", 0, 0, 0], ["Au", "1b", "1/3", "2/3", 0.3318], ["Zn", "1c", "2/3", "1/3", 0.6159], ["P", "1b", "1/3", "2/3", 0.7302], ["P", "1c", "2/3", "1/3", 0.2534]], "relaxed_in": "r²SCAN", "starting_structure": "a calculated one, made by putting other elements into a structure from the Materials Project or the Crystallography Open Database and relaxing it with the learned potential PET-OMat"}, "ground_state": {"method": "r²SCAN", "program": "dft", "energy_above_hull_meV_per_atom": 36, "band_gap_eV": 0.09, "band_gap_with_spin_orbit_eV": 0.06, "magnetic_order": "none"}, "notes_on_the_results": {"notes": ["With 1% less and more volume (steps of 0.01 in ln V), and the shape and atoms relaxed, the pressure changes by +0.84 and −0.78 GPa, which is a bulk modulus of 81.2 GPa. Each 1% of volume changes a by 0.32% and c by 0.36%.", "The r²SCAN gap changes by +7 meV when squeezed and by −36 meV when stretched. Those make no single slope. The squeezed side alone gives a dE/d ln V of −0.73 eV and the stretched side −3.59, and neither counts as a result.", "The least direct gap changes by +45 meV when squeezed and by −51 meV when stretched. Those make no single slope. The squeezed side alone gives a dE/d ln V of −4.49 eV and the stretched side −5.07, and neither counts as a result.", "In this method a strain lowers the structure's energy, so it is mechanically unstable, and these results are for it with its symmetry kept.", "Spin–orbit coupling may invert the bands, and these values, which leave it out, could then be far off.", "The remaining notes are on the crystal's structure and ground state.", "In r²SCAN, a gap as narrow as this crystal's is often half the real one, or less."]}, "run_times": {"this_property": ["r²SCAN relaxation in a fixed cell, 5 runs (5 atoms, 450 k-points): from 11 s (1 step) to 28 s (4 steps) on 4 vCPUs (AMD EPYC), summing to 96 s.", "r²SCAN single point with band energies, 3 runs (5 atoms): from 18 s (288 k-points, bands at 173 k-points) to 24 s (450 k-points, bands at 231 k-points) on 4 vCPUs (AMD EPYC), summing to 60 s.", "Together these used 10 vCPU-minutes."]}}